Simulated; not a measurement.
{"material": "Sc3Ni2Si3", "space_group": "Cmcm (63)", "method": "Plane-wave PAW DFT in our DFT code, on a perfect, fully ordered crystal, which may really be disordered, or stable only at another pressure or temperature. The main method, r²SCAN, relaxed it at 0 K within its space group, and searched its primitive cell for a lower electronic or magnetic state. Its Fermi surface is in r²SCAN, PBEsol, LAK (the meta-GGA of Lebeda, Aschebrock and Kümmel) and HSE06, all from that structure and any moments, with no further search. Spin–orbit coupling is left out unless it's named. The interpolated bands were cut into sheets at a row of energies, for a thermal mean at 295 K, and Chambers's formula was summed over the electrons' semiclassical orbits on them, without magnetic breakdown. Except in any section on phonons, the scattering isn't calculated. Every state is assumed to have either the same mean free path λ or the same relaxation time, whose size then cancels from the weak-field Hall coefficient.", "definitions": "The Hall tensor R is that of E = (R B) × J, and is negative for electrons. Its mean is a third of its trace. The Hall density is 1/|eR|, from that mean, and counts the carriers only for a single round pocket. ρλ is the resistivity times an equal path, and its mean is that of the mean conductivity. The Hall mobility is the size of the mean R over the mean resistivity, so in an anisotropic metal it mixes directions. It's left out where the anisotropy is extreme, or puts it above the mobility for every choice of axes. The ballistic conductance is per area of the named plane. x lies along a, y in the plane of a and b, and z at right angles to both.", "tests": "Our tests, as shares of a Hall tensor's largest component (or of 0.5e-10 m³/C, if that is more), for assumed scattering: in the main method, finer meshes and sheets moved about 4,000 metals' tensors at 0 K by a median 0.3%, about one in 100 by over 10%, and the worst by 56%. Our own sum over the triangles stands in for the orbits where the usual sheets failed, where ρλ differs over tenfold between directions, or where the tensors at 0 and 295 K lie very far apart. In PBEsol, VASP with BoltzTraP2 repeated 131 cells of up to 8 atoms within a median 2.5% for equal paths and 5% for equal times, though a tenth were over about 20% off, and the worst 73%. The finer settings moved the mean transverse magnetoresistance at 100 T nm by a median 0.3% of itself and up to 20%, where it's over 0.001%. HSE06's k-mesh is twice as coarse as the others', and neither it nor the phonons' meshes were tested.", "lab_check": "Our Hall coefficients missed their lab check, which was fixed beforehand for equal paths. In 15 nonmagnetic compounds at room temperature, two of them silicides and none an aluminide, the main method's differed from the measured ones by a median 59%, with one sign wrong, and 5 of 14 elements' signs were wrong too. For equal times the compounds' differed by 57%, with no sign wrong. With the phonons' own scattering they differed by 39%, with no sign wrong, in the 14 that gave a value. Most of the measurements are of films or were read off figures, and three doubtful ones were left out. Other studies of three of our worst misses, which we looked for only afterwards, differ from those used by up to tenfold and lie nearer to ours, so these figures may overstate our errors up to twofold.", "doubts": ["Some of these results are doubtful; see the notes after them."], "with_the_phonons'_scattering": "Its phonons weren't calculated, so its stability is unchecked too.", "Hall_coefficient_at_295_K_for_assumed_scattering_1e-10_m3_C": {"r²SCAN": {"equal_mean_free_paths": {"field along a": -3.73, "field along b": 5.41, "field along c": 8.55, "mean": 3.41}, "equal_relaxation_times": {"field along a": -5.31, "field along b": 4.8, "field along c": 10.0, "mean": 3.17}}, "PBEsol": {"equal_mean_free_paths": {"field along a": -2.33, "field along b": 5.26, "field along c": 7.64, "mean": 3.52}, "equal_relaxation_times": {"field along a": -3.23, "field along b": 4.76, "field along c": 9.53, "mean": 3.69}}, "LAK": {"equal_mean_free_paths": {"field along a": -3.64, "field along b": 5.28, "field along c": 8.7, "mean": 3.45}, "equal_relaxation_times": {"field along a": -4.98, "field along b": 4.68, "field along c": 10.2, "mean": 3.3}}, "HSE06": {"equal_mean_free_paths": {"field along a": -5.86, "field along b": 7.09, "field along c": 8.63, "mean": 3.29}, "equal_relaxation_times": {"field along a": -7.0, "field along b": 4.98, "field along c": 10.3, "mean": 2.76}}}, "its_mean_for_equal_paths": {"sign": "All 4 methods with a value have it positive, though they share that assumption.", "range_across_methods_1e-10_m3_C": 0.23, "as_percent_of_their_mean_size": 6.7}, "from_that_mean": {"r²SCAN": {"sign": "as of holes", "Hall_density_1e22_per_cm3": 1.83, "Hall_density_per_atom": 0.286, "Hall_mobility_for_each_nm_of_path_cm2_V_s": 1.23}, "PBEsol": {"sign": "as of holes", "Hall_density_1e22_per_cm3": 1.77, "Hall_density_per_atom": 0.277, "Hall_mobility_for_each_nm_of_path_cm2_V_s": 1.34}, "LAK": {"sign": "as of holes", "Hall_density_1e22_per_cm3": 1.81, "Hall_density_per_atom": 0.283, "Hall_mobility_for_each_nm_of_path_cm2_V_s": 1.24}, "HSE06": {"sign": "as of holes", "Hall_density_1e22_per_cm3": 1.9, "Hall_density_per_atom": 0.296, "Hall_mobility_for_each_nm_of_path_cm2_V_s": 1.15}}, "by_band_in_r²SCAN_for_equal_paths": {"about": "The bands near the Fermi level, upwards in energy, but for those with next to no part. Two that a screw axis sticks together on a face of the zone count as one.", "bands": [{"percent_of_the_conductivity": 0.6, "part_of_the_mean_Hall_coefficient_1e-10_m3_C": 0.404}, {"percent_of_the_conductivity": 31.9, "part_of_the_mean_Hall_coefficient_1e-10_m3_C": 1.6}, {"percent_of_the_conductivity": 66.9, "part_of_the_mean_Hall_coefficient_1e-10_m3_C": 1.62}, {"percent_of_the_conductivity": 0.6, "part_of_the_mean_Hall_coefficient_1e-10_m3_C": -0.215}]}, "magnetoresistance": {"about": "The rise of the resistivity in a field, in % and to no finer than 0.001, for equal paths. It depends only on the field times the path. A mean is over fields and currents along x, y and z. These values have no lab check.", "transverse_mean": {"r²SCAN": {"100 T nm": 0.71, "1000 T nm": 21.0}, "PBEsol": {"100 T nm": 1.0, "1000 T nm": 27.0}, "LAK": {"100 T nm": 0.67, "1000 T nm": 20.0}, "HSE06": {"100 T nm": 0.49, "1000 T nm": 17.0}}, "longitudinal_mean": {"r²SCAN": {"100 T nm": 0.19, "1000 T nm": 4.5}, "PBEsol": {"100 T nm": 0.25, "1000 T nm": 5.2}, "LAK": {"100 T nm": 0.18, "1000 T nm": 4.3}, "HSE06": {"100 T nm": 0.16, "1000 T nm": 3.9}}, "in_r²SCAN_at_100_T_nm": {"field along x": {"current along x": 0.16, "current along y": 0.26, "current along z": 1.2}, "field along y": {"current along x": 0.4, "current along y": 0.075, "current along z": 1.5}, "field along z": {"current along x": 0.62, "current along y": 0.2, "current along z": 0.33}}}, "Fermi_surface": {"r²SCAN": {"rho_lambda_1e-16_ohm_m2": {"along a": 23.1, "along b": 24.3, "along c": 42.0, "mean": 27.7}, "mean_speed_1e5_m_s": 3.9, "ballistic_conductance_1e15_S_m2": {"(001)": 0.2, "(100)": 0.3, "(010)": 0.294, "(110)": 0.302, "(101)": 0.293, "(011)": 0.266, "(111)": 0.297}}, "PBEsol": {"rho_lambda_1e-16_ohm_m2": {"along a": 22.0, "along b": 23.0, "along c": 39.3, "mean": 26.2}, "mean_speed_1e5_m_s": 3.5, "ballistic_conductance_1e15_S_m2": {"(001)": 0.213, "(100)": 0.315, "(010)": 0.308, "(110)": 0.318, "(101)": 0.309, "(011)": 0.283, "(111)": 0.313}}, "LAK": {"rho_lambda_1e-16_ohm_m2": {"along a": 23.4, "along b": 24.7, "along c": 41.1, "mean": 27.9}, "mean_speed_1e5_m_s": 4.04, "ballistic_conductance_1e15_S_m2": {"(001)": 0.203, "(100)": 0.298, "(010)": 0.292, "(110)": 0.298, "(101)": 0.29, "(011)": 0.263, "(111)": 0.293}}, "HSE06": {"rho_lambda_1e-16_ohm_m2": {"along a": 23.5, "along b": 25.1, "along c": 45.1, "mean": 28.7}, "mean_speed_1e5_m_s": 5.06, "ballistic_conductance_1e15_S_m2": {"(001)": 0.19, "(100)": 0.295, "(010)": 0.288, "(110)": 0.294, "(101)": 0.286, "(011)": 0.255, "(111)": 0.288}}}, "at_0_K": {"Hall_coefficient_1e-10_m3_C": {"r²SCAN": {"equal_mean_free_paths": {"field along a": -4.62, "field along b": 5.32, "field along c": 8.49, "mean": 3.06}, "equal_relaxation_times": {"field along a": -5.88, "field along b": 5.01, "field along c": 9.85, "mean": 3.0}}}, "largest_change_of_a_component_with_finer_meshes_and_sheets_in_r²SCAN": {"equal_mean_free_paths": {"1e-10_m3_C": 0.014, "percent_of_the_largest_component": 0.2}, "equal_relaxation_times": {"1e-10_m3_C": 0.018, "percent_of_the_largest_component": 0.2}}}, "copper_calculated_likewise": {"Hall_coefficient_at_295_K_1e-10_m3_C": {"with_the_phonons'_scattering": {"r²SCAN": -0.399, "PBEsol": -0.389, "RPBE": -0.477}, "equal_mean_free_paths": {"r²SCAN": -0.357, "PBEsol": -0.358, "LAK": -0.35, "HSE06": -0.375}, "equal_relaxation_times": {"r²SCAN": -0.452, "PBEsol": -0.453, "LAK": -0.444, "HSE06": -0.472}}, "transverse_magnetoresistance_at_100_T_nm_percent": {"r²SCAN": 0.027, "PBEsol": 0.027, "LAK": 0.027, "HSE06": 0.028}}, "structure_in_r²SCAN": {"conventional_cell": {"lengths_A": [3.9661, 9.6308, 13.0747], "angles_deg": [90.0, 90.0, 90.0]}, "primitive_vectors_A": [[1.983, -4.8154, 0.0], [1.983, 4.8154, 0.0], [0.0, 0.0, 13.0747]], "fractional_sites": [["Sc", 0.8623, 0.1377, 0.25], ["Sc", 0.1377, 0.8623, 0.75], ["Sc", 0.5841, 0.4159, 0.111], ["Sc", 0.4159, 0.5841, 0.611], ["Sc", 0.5841, 0.4159, 0.389], ["Sc", 0.4159, 0.5841, 0.889], ["Ni", 0.7072, 0.2928, 0.5964], ["Ni", 0.2928, 0.7072, 0.0964], ["Ni", 0.7072, 0.2928, 0.9036], ["Ni", 0.2928, 0.7072, 0.4036], ["Si", 0.1615, 0.8385, 0.25], ["Si", 0.8385, 0.1615, 0.75], ["Si", 0.8824, 0.1176, 0.0388], ["Si", 0.1176, 0.8824, 0.5388], ["Si", 0.8824, 0.1176, 0.4612], ["Si", 0.1176, 0.8824, 0.9612]]}, "notes_on_the_results": {"doubts": ["In HSE06 the program warned of a possible lower state, with a gap or unpaired spins, though true metals can get that warning too. None was searched for."]}, "run_times": ["r²SCAN relaxation of the crystal, with a search for lower electronic states, in our DFT code (16 atoms): 377 s on 32 vCPUs (Intel Xeon).", "r²SCAN Fermi sheets at 295 K, with their orbits in a magnetic field, in our DFT code (16 atoms): 116 s on 16 vCPUs (AMD EPYC).", "r²SCAN Fermi sheets at 0 K, with their orbits in a magnetic field, in our DFT code, 2 runs (16 atoms): 28 to 183 s each on 16 vCPUs (AMD EPYC 9R45, Intel Xeon).", "PBEsol Fermi sheets at 295 K, with their orbits in a magnetic field, in our DFT code (16 atoms): 292 s on 16 vCPUs (Intel Xeon).", "LAK Fermi sheets at 295 K, with their orbits in a magnetic field, in our DFT code (16 atoms): 192 s on 16 vCPUs (Intel Xeon).", "HSE06 Fermi sheets at 295 K, with their orbits in a magnetic field, in our DFT code (16 atoms): 397 s on 16 vCPUs (AMD EPYC 9755)."]}